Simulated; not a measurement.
{"material": "A free film of cubic (Fm-3m) ZrO2 with (100) faces, 6 layers of cations thick, at its crystal's own lattice, with 1 × (H2O taken up) on each face of the cell", "series": ["A free film of ZrO2 with faces that come from the fluorite cube's {100}, 6 layers of cations thick, at its crystal's own lattice, with 1 × (H2O taken up) on each face of the cell. What changes is the phase and its face.", "A free film of cubic (Fm-3m) ZrO2 with (100) faces, 6 layers of cations thick, at its crystal's own lattice, with both faces ended alike. What changes is the ending.", "A free film of a compound in the phase cubic (Fm-3m) with (100) faces, 6 layers of cations thick, at its crystal's own lattice, with 1 × (H2O taken up) on each face of the cell. What changes is the compound.", "A free film of cubic (Fm-3m) ZrO2 with (100) faces, 6 layers of cations thick, at its crystal's own lattice, with n × (H2O taken up) on each face of the cell. What changes is the number n."], "method": "Plane-wave PAW DFT in VASP 6.6.1, with static nuclei and a 600 eV cutoff, on a neutral periodic film of Zr12O26H4 with 14 Å of vacuum and a dipole correction. It was cut from the crystal's r²SCAN+rVV10 structure (indexed on a cell of 5.080, 5.080 and 5.080 Å at 90.0°, 90.0° and 90.0°), with a face of 5.080 × 5.080 Å at 90.0°. Energies are on a 2×2 k-mesh that is shifted off Γ. Levels are on a 2×2 one with Γ, which can miss a band's edge, and so are HSE06's energies, as differences from r²SCAN+rVV10's. One-shot HSE06 is HSE06's energy and levels on r²SCAN+rVV10's orbitals, without self-consistency. There is no vibrational energy, substrate or electrode. The learned potential PET-MAD, with an electrostatic term of ours, relaxed 453 arrangements of a face on 1 cut of the crystal, with the inside held, and then 75 whole films. It also relaxed 4 starts made from the forms that like films take at another thickness or strain, in a smaller cell or in a like compound. This film comes from such a start. With steps from PET-MAD, r²SCAN+rVV10 relaxed 6 structures, and this is the lowest. The others ended +0.06, +0.11, +0.33, +1.32 and +2.00 eV from it. One that only DFT keeps may have little or no barrier against leaving its phase. No larger cell was searched, and no other phase unless this film or a like one fell into it. Every atom was free, with no symmetry. The other functionals' values are single points on that structure and on its crystal's. By our own marks, a film keeps its phase if at most a twentieth of its middle layers' bonds break, as few are new, and as vectors they lie within 0.11 Å of the crystal's on average. A bond that moves by over 1.2 Å counts as broken.", "known_errors": ["r²SCAN+rVV10's adsorption energies of water, with no vibrations, against 10 heats measured on oxides' powders: 39% off on average (our mark is 25%), and 10 are too large in size; the changes between them are 59% off (mark 50%), and 26 of 33 go the right way. This missed our marks.", "r²SCAN+rVV10's adsorption energies of water and ammonia, with no vibrations, against 6 from thermal desorption off single faces of TiO2 and MgO: 24% off on average (our mark is 25%), and 5 are too large in size; the changes between them are 40% off (mark 50%), and 6 of 6 go the right way. This met our marks.", "r²SCAN+rVV10's surface energies with water, against 7 measured on powders: 62% off on average (our mark is 25%), and 0 are too large in size; the changes between them are 92% off (mark 50%), and 13 of 17 go the right way. This missed our marks.", "The crystals' ionisation energies in HSE06, one-shot or self-consistent, against 9 from photoemission on oxides and GaN: 7% off on average (our mark is 10%), and 3 are too large in size; the changes between them are 71% off (mark 50%), and 24 of 27 go the right way. This missed our marks.", "A search with twice the effort, from another seed, found a lower form, by over 0.02 J/m², in 3 of 34 films with an ending or moved ions that keep their phase. The largest gain was 0.09 J/m², or 8% of their mean surface energy.", "The records give the forms so found, but a film with no such start may have missed as much.", "With hydrogen on the faces, the levels depend on which of several nearly tied arrangements is lowest. In 33 of our first 94 watered films with several forms, those within 0.1 eV of each other differed by over 0.5 eV in the vacuum's step, and by up to 1.9 eV, or 30% of an ionisation energy.", "In PBEsol, Quantum ESPRESSO's energies for each area differ from VASP's by 1.1% on average, in 82 of our bare films.", "On average over the 319 of our bare ZrO2 films that had both, one-shot HSE06 differs from self-consistent HSE06 by 0.2% in the energy for each area, +0.05 eV (+0.6%) in the ionisation energy and +0.12 eV (+2.4%) in the gap."], "doubts": ["Some of these results are doubtful; see the notes after them."], "thickness_at_the_crystal's_density_nm": 1.52, "r²SCAN+rVV10_phase": "Of the 48 bonds that its middle has as cut, it has broken 6, and it has made 0 new. As vectors they lie 0.58 Å from the crystal's. The coordination there is 6.7. So it has left its phase, as it was cut. Of the compound's crystals that we calculated, each turned and strained to fit, the nearest to its middle is polar orthorhombic (Pca2₁), with the atoms a root-mean-square 0.03 Å off, and the next is non-polar orthorhombic (Pbcn), at 0.34 Å.", "energies": {"about": "The film's energy over that of its crystal and the gases, for the area of its two faces, so it's their mean. The cell takes up 2 H2O, as free molecules at 0 K.", "excess_energy_J_per_m2": {"r²SCAN+rVV10": 0.184, "r²SCAN": -0.014, "PBEsol": 0.043, "LDA": 0.134, "one-shot HSE06": 0.011, "HSE06": 0.025}, "the_compound's_usual_phase": "monoclinic (P2₁/c)", "the_film's_energy_over_that_phase's_crystal_and_the_gases_meV_per_cation": {"r²SCAN+rVV10": 187.5, "r²SCAN": 163.9, "PBEsol": 155.0, "LDA": 130.8, "one-shot HSE06": 177.4, "HSE06": 176.7}, "its_own_crystal's_part_of_that_meV_per_cation": {"r²SCAN+rVV10": 138.1, "r²SCAN": 167.6, "PBEsol": 143.3, "LDA": 94.9, "one-shot HSE06": 174.4, "HSE06": 169.9}, "coverage": "3.88 × (H2O taken up) per nm²", "energy_of_the_change_from_the_bare_film_eV": {"for": "each (H2O taken up)", "r²SCAN+rVV10": -4.016, "r²SCAN": -3.903, "PBEsol": -3.541, "LDA": -3.814, "one-shot HSE06": -3.647, "HSE06": -3.624, "methods_agree_on_the_sign": "yes"}}, "r²SCAN+rVV10_stress": {"about": "The film's stress beyond its crystal's, as the mean of its two faces. It's positive where a face would shrink, and x is along the cell's first axis.", "excess_stress_N_per_m": {"xx": -0.68, "yy": -0.13, "xy": 2.08}}, "levels_eV": {"the_top's_vacuum_over_the_bottom's": {"r²SCAN+rVV10": 0.0, "r²SCAN": 0.0, "PBEsol": 0.0, "LDA": 0.0, "HSE06": 0.0}, "about_the_edges": "Against the vacuum beside each face. The film's own edges are its last filled and first empty levels, wherever in the film they lie.", "the_film's_own_edges": {"r²SCAN+rVV10": {"top": {"ionisation_energy": 6.84, "electron_affinity": 2.58}, "bottom": {"ionisation_energy": 6.83, "electron_affinity": 2.57}, "gap": 4.26}, "one-shot HSE06": {"top": {"ionisation_energy": 7.61, "electron_affinity": 2.11}, "bottom": {"ionisation_energy": 7.6, "electron_affinity": 2.11}, "gap": 5.5}, "HSE06": {"top": {"ionisation_energy": 7.57, "electron_affinity": 2.2}, "bottom": {"ionisation_energy": 7.57, "electron_affinity": 2.19}, "gap": 5.38}}}, "r²SCAN+rVV10_structure": {"about": "Coordinations are Hoppe's effective ones, with their weighted bond lengths. An anion's charge is Bader's, with its hydrogens'. A face's anions are those down to 1.2 Å under its outer layer of cations.", "space_group_within_0.05_A": "Pc", "its_cut_leaves_two_like_faces": true, "the_crystal": {"coordination": 8.0, "bond_A": 2.2, "bader_charge_e": 2.71, "anions": ["8 O on 4 cations at 2.20 Å, -1.36 e"]}, "layers_of_cations_from_the_top": {"coordination": [6.0, 6.6, 6.7, 6.7, 6.6, 6.0], "bond_A": [2.114, 2.14, 2.146, 2.146, 2.14, 2.114], "bader_charge_e": [2.66, 2.68, 2.68, 2.68, 2.68, 2.66]}, "spacings_between_them_A": [2.628, 2.642, 2.638, 2.642, 2.627], "their_changes_from_the_crystal's_percent": [3.5, 4.0, 3.9, 4.0, 3.4], "each_face's_anions_and_any_foreign_ones_inside": {"top": ["1 O on 2 cations at 2.01 Å, -1.27 e", "1 O on 3 cations at 2.14 Å, -1.35 e", "2 OH on 2 cations at 2.17 Å, -0.68 e"], "bottom": ["1 O on 2 cations at 2.01 Å, -1.27 e", "1 O on 3 cations at 2.14 Å, -1.35 e", "2 OH on 2 cations at 2.17 Å, -0.67 e"]}, "cell_A": [[5.08, 0.0, 0.0], [0.0, 5.08, 0.0], [0.0, 0.0, 30.8]], "fractional_positions": {"H": "0.8896 0.9287 0.7732; 0.4328 0.5586 0.7578; 0.9325 0.5583 0.2423; 0.3892 0.9286 0.2268", "O": "0.7895 0.8082 0.7558; 0.2914 0.6828 0.7503; 0.6680 0.3014 0.7404; 0.1550 0.1732 0.6975; 0.7413 0.7144 0.6734; 0.2437 0.7185 0.6651; 0.6579 0.1929 0.6539; 0.1496 0.3145 0.6064; 0.7550 0.7893 0.5893; 0.2542 0.7836 0.5809; 0.6490 0.3169 0.5664; 0.1492 0.1835 0.5198; 0.7550 0.7139 0.5040; 0.2550 0.7139 0.4960; 0.6492 0.1835 0.4802; 0.1488 0.3169 0.4336; 0.7541 0.7836 0.4191; 0.2548 0.7892 0.4107; 0.6493 0.3144 0.3936; 0.1575 0.1928 0.3461; 0.7434 0.7184 0.3349; 0.2410 0.7144 0.3266; 0.6546 0.1731 0.3025; 0.1675 0.3013 0.2596; 0.7911 0.6826 0.2497; 0.2892 0.8081 0.2442", "Zr": "0.9714 0.5113 0.7165; 0.5094 0.9864 0.7113; 0.0026 0.9844 0.6339; 0.5021 0.5196 0.6233; 0.0051 0.5158 0.5480; 0.5067 0.9840 0.5377; 0.0066 0.9839 0.4623; 0.5050 0.5158 0.4520; 0.0019 0.5195 0.3767; 0.5023 0.9843 0.3661; 0.0090 0.9863 0.2887; 0.4710 0.5111 0.2835"}}, "notes_on_the_results": {"doubts": ["This film has left the phase that it was cut from, so its values are those of the lowest form that was found, and its energy for each area isn't that phase's surface energy. ", "The bare film keeps this phase only while its symmetry is held, and the ending's energy counts from that held film."]}, "run_times": ["a crystal's r²SCAN+rVV10 relaxation in VASP, with steps from PET-MAD, 2 runs (12 atoms): 330 to 446 s each on 8 vCPUs (Intel Xeon).", "a search of the faces with the learned potential PET-MAD, 5 runs (36 to 42 atoms): 231 to 445 s each on 16 vCPUs (AMD EPYC, Intel Xeon).", "a film's r²SCAN+rVV10 relaxation in VASP, with steps from PET-MAD, 15 runs (36 to 42 atoms): 384 to 2,292 s each on 16 vCPUs (AMD EPYC, Intel Xeon).", "relaxations with the learned potential PET-MAD, 4 runs (36 to 42 atoms): 41 to 80 s each on 8 vCPUs (AMD EPYC, Intel Xeon).", "a film's single points in VASP, in r²SCAN+rVV10, r²SCAN, PBEsol and the LDA, with Bader's charges by critic2, 2 runs (36 to 42 atoms): 496 to 567 s each on 16 vCPUs (AMD EPYC).", "a film's one-shot HSE06 single point in VASP, after one in r²SCAN+rVV10, 2 runs (36 to 42 atoms): 311 to 588 s each on 16 vCPUs (AMD EPYC).", "a film's HSE06 single point in VASP, after one in r²SCAN+rVV10, 2 runs (36 to 42 atoms): 1,996 to 2,830 s each on 32 vCPUs (AMD EPYC).", "a crystal's single points in VASP, in r²SCAN+rVV10, r²SCAN, PBEsol and the LDA, with Bader's charges by critic2, 2 runs (12 atoms): 178 to 314 s each on 8 vCPUs (AMD EPYC).", "a crystal's one-shot HSE06 single point in VASP, after one in r²SCAN+rVV10, 3 runs (12 atoms): 119 to 197 s each on 8 vCPUs (AMD EPYC).", "a crystal's HSE06 single point in VASP, after one in r²SCAN+rVV10 (12 atoms): 698 s on 16 vCPUs (AMD EPYC).", "a crystal's HSE06 single point in VASP, after one in r²SCAN+rVV10, 2 runs (12 atoms): 572 to 1,148 s each on 32 vCPUs (AMD EPYC, Intel Xeon).", "a crystal's r²SCAN+rVV10 relaxation in VASP, with steps from PET-MAD, 10 runs (12 to 24 atoms): 274 to 1,537 s each on 16 vCPUs (AMD EPYC, Intel Xeon).", "a crystal's single points in VASP, in r²SCAN+rVV10, r²SCAN, PBEsol and the LDA, with Bader's charges by critic2 (12 atoms): 179 s on 16 vCPUs (AMD EPYC).", "a molecule's r²SCAN+rVV10 relaxation in VASP, and its single points in the other functionals (3 atoms): 457 s on 16 vCPUs (AMD EPYC)."]}